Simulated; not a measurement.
{"formula": "Li2TlSbBr6", "space_group": "R-3", "property": "band gap", "method": {"name": "HSE06, without phonons or spin–orbit coupling, but for the values that name the coupling", "program": "dft", "known_error": "In our tests on ten halides of Tl or Pb, HSE06 without spin–orbit coupling missed the measured gap by 0.3 eV on average, either way."}, "notes": ["The change that spin–orbit coupling makes to the gap is from HSE06 made self-consistent with it.", "In our tests on five halides of Tl or Pb, HSE06's gap with the coupling was 0.4 to 1.0 eV narrower than the measured one.", "Coordinates of k are in the reciprocal axes of the conventional cell."], "values": {"band_gap_eV": 2.95, "gap_type": "indirect", "valence_top_at": "Γ", "conduction_bottom_at": "zone-boundary point k = (0, 0.5, 1)", "least_direct_gap_eV": 3.0, "least_direct_gap_at": "Γ", "band_gap_with_spin_orbit_eV": 2.6, "gap_type_with_spin_orbit": "direct, or nearly so", "least_direct_gap_with_spin_orbit_eV": 2.6}, "structure": {"cell": {"a": 6.871, "c": 23.375}, "sites": [["Li", "6c", 0, 0, 0.1687], ["Tl", "3a", 0, 0, 0], ["Sb", "3b", 0, 0, 0.5], ["Br", "18f", 0.0056, 0.3421, 0.4332]], "relaxed_in": "r²SCAN+rVV10", "starting_structure": "a calculated one from the Alexandria database"}, "ground_state": {"method": "r²SCAN+rVV10", "program": "dft", "energy_above_hull_meV_per_atom": 35, "band_gap_eV": 2.56, "band_gap_with_spin_orbit_eV": 2.22, "magnetic_order": "none"}, "run_times": {"this_property": ["HSE06 single point, 2 runs (10 atoms): 12 s (16 k-points) and 13 s (32 k-points) on 16 vCPUs (Intel Xeon).", "HSE06+SOC single point (10 atoms, 16 k-points): 45 s on 16 vCPUs (Intel Xeon).", "Together these used 19 vCPU-minutes."]}}